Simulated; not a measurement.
{"formula": "Ta3Nb2B6", "space_group": "Cmmm", "property": "plasma frequency and Fermi velocity", "method": {"name": "r²SCAN", "program": "The DFT code and BoltzTraP2 26.3.1", "known_error": "In our tests on 28 metals, its plasma frequencies missed the measured ones by 13% in the median and were mostly too high, most of all in the magnets Fe and FeSn, at 1.7 and 2.6 times the measured."}, "notes": ["BoltzTraP2 interpolated the bands from 417 irreducible k-points. The sums over the Fermi surface are at 300 K, without spin–orbit coupling. The plasma frequency is Drude's, unscreened. All electrons are taken to have one mean free path λ, which isn't calculated. Correlations that make electrons heavier are left out."], "structure": {"cell": {"a": 3.147, "b": 22.725, "c": 3.292}, "sites": [["Ta", "2a", 0, 0, 0], ["Ta", "4j", 0, 0.1944, 0.5], ["Nb", "4i", 0, 0.3857, 0], ["B", "4i", 0, 0.2731, 0], ["B", "4j", 0, 0.0818, 0.5], ["B", "4j", 0, 0.4605, 0.5]], "relaxed_in": "r²SCAN", "starting_structure": "a calculated one from the Open Quantum Materials Database"}, "values": {"plasma_frequency_eV": 5.1, "rms_fermi_velocity_1e5_m_per_s": 6.75, "resistivity_times_mean_free_path_1e-16_ohm_m2": 13.2, "lowest_plasma_frequency_eV": 4.84, "highest_plasma_frequency_eV": 5.33, "resistivity_times_mean_free_path_along_best_axis_1e-16_ohm_m2": 12.2, "resistivity_times_mean_free_path_along_worst_axis_1e-16_ohm_m2": 14.4}, "ground_state": {"method": "r²SCAN", "program": "dft", "energy_above_hull_meV_per_atom": 11, "magnetic_order": "none"}, "notes_on_the_results": {"notes": ["The plasma frequency is 5.33 eV along a, 5.12 along b and 4.84 along c, with a root mean square of 5.10. On their own k-mesh, these sums have 0.23 states per eV and atom at the Fermi level.", "The resistivity times λ is 12.2 × 10⁻¹⁶ Ω m² along a, 13.3 along b and 14.4 along c, with a harmonic mean of 13.2."]}, "run_times": {"this_property": ["r²SCAN single point with band energies, 3 runs (11 atoms, 560 k-points): from 9 s (bands at 128 k-points) to 14 s (bands at 320 k-points) on 16 vCPUs (AMD EPYC), summing to 37 s.", "BoltzTraP2, band interpolation and Boltzmann transport, 2 runs (11 atoms, 6 bands): 11 s (128 irreducible k-points) and 12 s (417 irreducible k-points) on 4 vCPUs (AMD EPYC).", "Together these used 11 vCPU-minutes."]}}